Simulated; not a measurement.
{"formula": "MoNiIr", "space_group": "P2_1/m", "property": "optical response and colour of a metal", "method": {"name": "r²SCAN", "program": "dft", "known_error": "In our tests on 21 metals, its reflectance near 633 nm missed the measured one by 4 percentage points in the median, but by 19 to 28 in copper, TiN and AuAl₂, and in an earlier test by 38 in VN."}, "notes": ["The spectrum is that of independent particles, without local fields or spin–orbit coupling. The free electrons' damping isn't calculated, but taken as 0.1 eV. The transitions between bands are smeared by 0.1 eV, and their lifetimes, which would smooth peaks and dips, are left out.", "A reflectance is a flat surface's at normal incidence, and the colour is that of its mirror reflection in daylight. They and ε are means over polarisations. The film is free-standing and has that mean ε, and the sunlight is AM1.5G. The sphere is far smaller than the wavelength, and a value for a range is a mean over photon energy.", "The lowest plasmon is taken as the first energy at which ε₁ rises through zero with an ε₂ under 2, or under 5 if that zero is sharp."], "structure": {"cell": {"a": 4.612, "b": 4.313, "c": 4.645, "beta": 119.61}, "sites": [["Mo", "2e", 0.1834, 0.25, 0.1845], ["Ni", "2e", 0.8444, 0.25, 0.4976], ["Ir", "2e", 0.4916, 0.25, 0.8246]], "relaxed_in": "r²SCAN", "starting_structure": "a calculated one from the Alexandria database"}, "values": {"unscreened_plasma_energy_of_free_electrons_eV": 4.22, "least_unscreened_plasma_energy_over_polarisations_eV": 3.68, "polarisation_of_plasmon_and_onset": "in the direction in which the crystal conducts best", "lowest_plasmon_eV": null, "interband_onset_eV": null, "reflectance_percent": {"450 nm": 64, "550 nm": 61, "633 nm": 64, "650 nm": 64}, "permittivity_at_633_nm": {"ε1": 2.7, "ε2": 41}, "interband_ε2": {"0.5 eV": 78, "0.75 eV": 62, "1 eV": 50, "1.25 eV": 49, "1.5 eV": 46, "2 eV": 40, "3 eV": 31, "5 eV": 11}, "colour_CIELAB": {"L*": 83, "a*": 2, "b*": -1, "C*": 3}, "sunlight_absorbed_by_an_opaque_piece_percent": 35, "daylight_through_a_10_nm_film_percent": 11, "width_of_hyperbolic_range_eV": 0.0, "absorption_of_a_small_sphere_in_water_um2_per_um3": {"400 to 700 nm": 7.3, "700 to 1350 nm": 2.7}, "mean_interband_ε2_from_800_to_2500_nm": 55}, "ground_state": {"method": "r²SCAN", "program": "dft", "energy_above_hull_meV_per_atom": 17, "magnetic_order": "none"}, "notes_on_the_results": {"notes": ["The free electrons' plasma energy is 4.22 eV (4.9 along b, 4.0 at 15° from a and 3.7 at 45° from c). The plasmon is given for light polarised in the direction in which the crystal conducts best. That polarisation's ε₁ first rises through zero at 1.09 eV, but with an ε₂ of 60 that is too damped to count as a plasmon. That polarisation has no plasmon up to 24 eV.", "For light polarised in the direction in which the crystal conducts best, the ε₂ of the transitions between bands is already over 1 at 0.3 eV, the lowest energy that is looked at, so no onset is given.", "At 633 nm, by axis, ε is −5.6 + 39i along b, 2.0 + 38i at 47° from c and 12 + 45i at 17° from a. Depending on the polarisation, the reflectance runs from 62 to 66%, a contrast of 4 points.", "The absorption of a small sphere of it in water has no strong, clear peak between 0.5 and 5 eV, but rises to 41 μm² per μm³ by 5 eV. The sphere's plasmon needs ε₁ near −3.5 and a small ε₂.", "From 1.37 eV to 2.86 eV, ε₁ is negative for one polarisation and positive for another, and that is the widest of several such stretches. But to count as hyperbolic it has to be larger in size than ε₂ in both, and no such range is 0.05 eV wide. Within that stretch it comes nearest at 1.96 eV, where ε is −5.6 + 39i along b and 12 + 45i at 17° from a."]}, "run_times": {"this_property": ["r²SCAN single point with independent-particle optics (6 atoms, 720 k-points, 180-point k-mesh for the optics, 106 bands, k·p interpolation between the k-points): 64 s on 4 vCPUs (AMD EPYC)."]}}